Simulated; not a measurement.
{"formula": "Sr7Mg", "space_group": "Fm-3m", "property": "relaxed structure and formation energy", "method": {"name": "r²SCAN", "program": "dft", "known_error": "On alloys and other crystals with few anions or none in our tests, it missed measured formation enthalpies by 0.05 eV per atom and volumes by 1.5% on average. Its competing phases and elements may have used any of our builds. Put on one zero, their energies agreed within 0.13 meV per atom in nine of ten, but about one magnetic run in fifty ended in another state."}, "notes": ["A learned potential took the relaxation's first steps, and DFT finished it. No distortion of lower symmetry was looked for, except any that an order of spins or orbitals brings, so the crystal may be unstable against one.", "The hull is built from a list of measured and predicted phases of these elements, in the same method. Most of those were relaxed by a learned potential and then loosely by DFT, which in a few left the potential's cell as it was.", "The states at the Fermi level are averaged over about 0.1 eV.", "A label such as Sr1 counts that element's sites, in the structure's order.", "The formation energy is relative to fcc Sr (ferromagnetic in r²SCAN, unlike the real metal; the moments lower that metal by about 8 meV per Sr atom) and hcp Mg.", "Our list of phases has no other structure of this formula, so none was compared."], "caution": "Some of these results are doubtful; see the notes after them.", "values": {"formation_energy_eV_per_atom": 0.043, "energy_above_hull_meV_per_atom": 64, "cohesive_energy_eV_per_atom": 1.74, "band_gap_eV": 0.0, "states_at_fermi_level_per_eV_per_atom": 1.21, "unenhanced_sommerfeld_coefficient_mJ_per_K2_per_mol_of_atoms": 2.85, "density_g_per_cm3": 2.55, "volume_Å3_per_atom": 52.0, "magnetic_order": "antiferromagnetic", "kind_of_order_is_decided_in_this_method": true, "net_moment_μB_per_formula_unit": 0.0, "dimensions_of_bonding": 3, "is_polar": false, "nearest_neighbours_Å": {"Sr–Mg": 4.19, "Sr–Sr": 4.19}, "neighbours": {"Sr1": "12 Sr at 4.19 Å [cuboctahedron]", "Sr2": "10 Sr at 4.19 Å and 2 Mg at 4.19 Å [cuboctahedron]", "Mg": "12 Sr at 4.19 Å [cuboctahedron]"}, "lowest_mixture_of_other_formulas": [{"formula": "Sr", "share_of_atoms": 0.812}, {"formula": "SrMg2", "space_group": "P6_3/mmc", "share_of_atoms": 0.188, "formation_energy_eV_per_atom": -0.111, "structure_is_from": "the Materials Project"}], "energy_above_that_mixture_meV_per_atom": 64}, "structure": {"cell": {"a": 11.85}, "sites": [["Sr", "4a", 0, 0, 0], ["Sr", "24d", 0, 0.25, 0.25], ["Mg", "4b", 0.5, 0.5, 0.5]], "relaxed_in": "r²SCAN", "before_relaxation": {"source": "a calculated one from the Alexandria database", "space_group": "Fm-3m", "cell": {"a": 11.726}, "sites": [["Sr", "4a", 0, 0, 0], ["Sr", "24d", 0, 0.25, 0.25], ["Mg", "4b", 0.5, 0.5, 0.5]]}}, "notes_on_the_results": {"notes": ["Only some starts reach its moments, and DFT often gives such a metal moments that the real one lacks, so this one's may not be real.", "In its magnetic order, a distortion strains the crystal by up to 0.6% and shifts atoms by up to 0.02 Å, which is averaged out in the structure that is given."]}, "run_times": {"relaxation_and_ground_state": ["The learned potential PET-MAD, first guess at the structure, which DFT may not use (8 atoms): 13 s on 4 vCPUs (AMD EPYC).", "r²SCAN single point, 11 runs (8 atoms): from 7 s (5×5×5 k-mesh, light settings) to 27 s (256 k-points, spin-polarised, light settings) on 4 vCPUs (AMD EPYC), summing to 2.6 min.", "r²SCAN single point, 4 runs (spin-polarised, light settings): from 16 s (16 atoms, 64 k-points) to 73 s (32 atoms, 64 k-points) on 16 vCPUs (AMD EPYC), summing to 3.2 min.", "r²SCAN relaxation, 6 runs: from 6 s (8 atoms, 6×6×6 k-mesh, 4 steps) to 4.9 min (32 atoms, 128 k-points, spin-polarised, 4 steps) on 16 vCPUs (AMD EPYC), summing to 9.4 min.", "r²SCAN single point with band energies (32 atoms, 128 k-points, bands at 20 k-points, spin-polarised): 3.0 min on 16 vCPUs (AMD EPYC).", "Together these used 4.3 vCPU-hours."]}}